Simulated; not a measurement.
{"formula": "SeO2", "space_group": "Pmc2_1", "property": "quasiparticle band gap", "method": {"name": "G₀W₀ from r²SCAN, without phonons or spin–orbit coupling, but for the values that name the coupling", "program": "dft", "known_error": "In our tests on 25 oxides such as SnO₂, CaO and LaAlO₃, G₀W₀ from r²SCAN missed 12 measured band gaps by 0.4 eV on average, either way, and lay 0.3 above 13 edges of absorption."}, "notes": ["For the gap with spin–orbit coupling, each band edge is moved as the coupling moves it in r²SCAN.", "Excitons absorb light below this gap: by some tens of meV in a covalent semiconductor, by up to several tenths of an eV in an oxide, and by 1 to 4 eV where molecular ions or separate groups, such as NO₂⁻ or VO₄³⁻, hold them.", "The DFT code gives the quasiparticle levels, and our own scripts extrapolate them in plane waves and k-points and interpolate them onto a denser mesh of k-points.", "Coordinates of k are in the reciprocal axes of the conventional cell."], "structure": {"cell": {"a": 5.081, "b": 4.496, "c": 14.602}, "sites": [["Se", "2a", 0, 0.0252, 0], ["Se", "2a", 0, 0.4576, 0.2522], ["Se", "2b", 0.5, 0.1651, 0.6892], ["Se", "2b", 0.5, 0.4123, 0.9418], ["O", "2a", 0, 0.1024, 0.2321], ["O", "2a", 0, 0.3264, 0.474], ["O", "2b", 0.5, 0.0254, 0.5864], ["O", "2b", 0.5, 0.4428, 0.3397], ["O", "4c", 0.249, 0.4409, 0.669], ["O", "4c", 0.2502, 0.1366, 0.9195]], "relaxed_in": "r²SCAN+rVV10", "starting_structure": "a calculated one from the Materials Project"}, "values": {"band_gap_eV": 5.87, "gap_type": "indirect", "valence_top_at": "near k = (0.5, 0.14, 0)", "conduction_bottom_at": "Γ", "least_direct_gap_eV": 6.06, "least_direct_gap_at": "Γ", "numerical_error_eV": 0.07, "quasiparticle_weight_at_valence_top": 0.76, "quasiparticle_weight_at_conduction_bottom": 0.81, "gap_between_the_same_states_in_r²SCAN_eV": 4.1, "gap_between_the_same_states_with_bare_exchange_eV": 13.1, "band_gap_with_spin_orbit_eV": 5.86, "least_direct_gap_with_spin_orbit_eV": 6.03}, "ground_state": {"method": "r²SCAN+rVV10", "program": "dft", "energy_above_hull_meV_per_atom": 0, "band_gap_eV": 4.07, "magnetic_order": "none"}, "notes_on_the_results": {"notes": ["G₀W₀ starts from r²SCAN without rVV10, whose gap on this structure is 4.09 eV.", "On 18 k-points, with the screening and the empty bands cut off at 100 eV, G₀W₀'s gap is an unconverged 5.62 eV. Extrapolating the mesh, from 8 and 18 points, changes that by −0.01 eV. Extrapolating the basis, by runs with harder PAW files and cutoffs of up to 260 eV on a coarser mesh, and by a remainder that is fitted to higher cutoffs in small cells, changes it by +0.25 eV. An edge lies between the mesh's points, where the correction is interpolated. The numerical error is about ±0.07 eV, mostly from the basis.", "Spin–orbit coupling changes r²SCAN's gap by under 0.02 eV."]}, "run_times": {"this_property": ["G₀W₀@r²SCAN quasiparticle energies with their ground state, 3 runs (24 atoms): from 37 s (4 k-points, 869 bands, 100 eV screening cutoff) to 61 s (8 k-points, 869 bands, 100 eV screening cutoff) on 4 vCPUs (AMD EPYC), summing to 2.5 min.", "G₀W₀@r²SCAN quasiparticle energies with their ground state, 2 runs (24 atoms): 45 s (4 k-points, 1,717 bands, 165 eV screening cutoff) and 64 s (18 k-points, 869 bands, 100 eV screening cutoff) on 16 vCPUs.", "G₀W₀@r²SCAN quasiparticle energies with their ground state (24 atoms, 4 k-points, 3,288 bands, 260 eV screening cutoff): 2.7 min on 60 vCPUs (Intel Xeon).", "r²SCAN+rVV10 single point with band energies, 2 runs (24 atoms, 32 k-points): 37 s (bands at 5 k-points) and 78 s (bands at 8 k-points) on 4 vCPUs.", "r²SCAN single point (24 atoms, 32 k-points): 18 s on 4 vCPUs (AMD EPYC).", "r²SCAN single point (24 atoms, 120 k-points): 14 s on 16 vCPUs (AMD EPYC).", "r²SCAN single point with band energies (24 atoms, 32 k-points, bands at 59 k-points): 22 s on 16 vCPUs (AMD EPYC).", "r²SCAN single point with band energies, 2 runs (24 atoms, 32 k-points): 23 s (bands at 7 k-points) and 24 s (bands at 11 k-points) on 4 vCPUs (AMD EPYC).", "r²SCAN+SOC single point with band energies (24 atoms, 32 k-points, with a search for the band edges over many further k-points): 4 s on one H100 GPU.", "r²SCAN single point with band energies (24 atoms, 32 k-points, bands at 5 k-points): 15 s on 4 vCPUs (AMD EPYC).", "Together these used 3.7 vCPU-hours and 4 s of an H100."]}}